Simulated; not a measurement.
{"formula": "Sr3Ga10TiO20", "space_group": "C2/m", "property": "elastic stiffness", "method": {"name": "r²SCAN, from the stresses under strains of about 1% with the atoms relaxed, at 0 K", "program": "dft", "known_error": "In our tests of r²SCAN on semiconductors and insulators without moments, the bulk modulus was typically 6% from the measured one (167 crystals), and the shear modulus 4%, mostly too high (57)."}, "notes": ["The constants are the independent ones, in Voigt's notation, with x along a and y in the plane of a and b.", "The first three moduli are a polycrystal's, as Hill's means of Reuss's and Voigt's bounds, and they give the sound speeds and the Debye temperature. The hydrostatic bulk modulus is a single crystal's, in the limit of zero pressure. The minimum conductivity is Cahill's estimate of what vibrations alone would carry in the same solid fully disordered, at high temperature, and isn't the crystal's.", "An elastically stable crystal can still have unstable vibrations.", "The remaining notes are on the crystal's structure and ground state.", "In a wide-gap oxide of Ti, V, Nb, Ta, Mo or W, the gap in r²SCAN is typically 0 to 15% below the measured edge of absorption, by our tests."], "structure": {"cell": {"a": 15.501, "b": 11.679, "c": 5.099, "beta": 108.52}, "sites": [["Sr", "2a", 0, 0, 0], ["Sr", "4i", 0.2774, 0, 0.2846], ["Ga", "4h", 0, 0.3653, 0.5], ["Ga", "8j", 0.1399, 0.2829, 0.1663], ["Ga", "8j", 0.1424, 0.1355, 0.6523], ["Ti", "2b", 0, 0.5, 0], ["O", "4i", 0.0936, 0, 0.4957], ["O", "4i", 0.4338, 0, 0.6112], ["O", "8j", 0.0751, 0.3818, 0.8924], ["O", "8j", 0.0798, 0.2521, 0.4225], ["O", "8j", 0.1423, 0.1397, 0.0131], ["O", "8j", 0.2407, 0.3636, 0.3529]], "relaxed_in": "r²SCAN", "starting_structure": "a calculated one from the Materials Project"}, "values": {"bulk_modulus_GPa": 110, "shear_modulus_GPa": 50.4, "young_modulus_GPa": 131, "poisson_ratio": 0.3, "elastically_stable": true, "elastic_constants_GPa": {"C11": 145, "C12": 66.2, "C13": 73.8, "C22": 203, "C23": 92.3, "C33": 207, "C44": 69.0, "C55": 55.1, "C66": 31.5, "C15": 10.0, "C25": 12.0, "C35": 1.0, "C46": 3.6}, "density_g_per_cm3": 5.04, "hydrostatic_bulk_modulus_GPa": 107, "bulk_modulus_bounds_GPa": [107, 113], "shear_modulus_bounds_GPa": [48.3, 52.6], "universal_anisotropy_index": 0.51, "bulk_over_shear_modulus": 2.18, "young_moduli_along_x_y_z_GPa": [111, 152, 148], "linear_compressibilities_along_x_y_z_per_TPa": [4.84, 2.52, 1.99], "longitudinal_sound_speed_km_per_s": 5.93, "transverse_sound_speed_km_per_s": 3.16, "mean_sound_speed_km_per_s": 3.53, "debye_temperature_K": 449, "minimum_lattice_thermal_conductivity_W_per_m_K": 1.2}, "ground_state": {"method": "r²SCAN", "program": "dft", "energy_above_hull_meV_per_atom": 15, "magnetic_order": "none"}, "run_times": {"this_property": ["r²SCAN relaxation in a fixed cell for the elastic constants, 9 runs (34 atoms, 45 k-points): from 16 s to 1.9 min (both of those: 5 steps) on 16 vCPUs, summing to 9.1 min."]}}